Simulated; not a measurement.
{"material": "amorphous SiO₂/largely crystalline HfO₂ with an oxide layer of 75% Lu and 25% Sr", "family": "dipole layers between amorphous silica and largely crystalline hafnia", "design": {"dopant": "Lu", "codopant": "Sr", "share": 25}, "added_cations_1e14_per_cm2": {"Lu": 5.44, "Sr": 1.81}, "method": "Learned potentials made this structure. NEP89 quenched the two films, and PET-MAD relaxed them, and then, with every mass set to 25 u, melted the middle of the stack at 5000 K, held it at 3200 K for 4.5 ps, cooled it to 1400 K in 9 ps and then to 100 K, and relaxed it. r²SCAN at 500 eV (PAW, Γ point, dipole correction) then relaxed it for up to 12 steps, towards 0.12 eV/Å. Atoms tagged 0 stayed where the potentials put them, and those tagged 2 moved as one body. The undoped stacks' and crystalline oxides' values were calculated beforehand in the DFT code, with the same PAW files. A threshold shift is the vacuum step of a blank, which is the same stack with a layer of HfO₂, less this stack's.", "check_against_measurements": "This method missed its check: for six elements, differences between mean shifts were 0.32 V off, where 0.25 was allowed and predicting no change gives 0.44. That supports a large change's direction, and not its size. The other quantities are unchecked. No measured shift was compared for Lu. Measured with Sr alone, in other stacks: the most negative of five caps of unknown dose (Kirsch et al., Applied Physics Letters, 2008), whose shifts were 0.25 to 0.6 V in size (Sivasubramani et al., VLSI Symposium 2007).", "limits": "There is no silicon channel, gate metal or fixed charge, and the layer was put at the interface by hand. The potentials have no explicit long-range electrostatics. PET-MAD's energies favour large dipoles more than r²SCAN's do, so it probably exaggerates differences between layers. The slab's free faces can set its gap. The melt's height is fixed by an assumed volume for each oxide, which the added thickness mostly repeats.", "note": "This is one small glass. Its step scatters from glass to glass by 0.6 to 1.2 V, depending on the layer, so only the mean of many is a prediction. A state's shares are as the DFT code divides it among the atoms, and another division would give other shares.", "zero_of_the_shifts": "The blank only adds HfO₂ to HfO₂, which should shift nothing, yet its vacuum step lies 0.26 ± 0.05 V from that of the stack with no layer, for an unknown cause. So the zero of these shifts is unsure by about that much, and those from the blank were mostly more negative than the measured ones.", "threshold_shift_of_all_cells_V": {"mean": -0.418, "standard_error": 0.079, "cells": 126, "mean_from_the_stack_with_no_layer": -0.154}, "r2SCAN": {"vacuum_step_hafnia_less_silica_eV": -2.149, "slab_gap_eV": 3.3, "highest_filled_state_shares": {"O": 0.95, "Si": 0.04, "Hf": 0.0, "Lu": 0.0, "Sr": 0.01}, "lowest_empty_state_shares": {"O": 0.4, "Si": 0.0, "Hf": 0.6, "Lu": 0.0, "Sr": 0.0}, "threshold_shift_V": 0.453, "largest_force_left_eV_per_angstrom": 0.092, "dopants": {"Lu": {"effective_coordination_number": 5.33, "oxygen_bond_angstrom": 2.225, "share_of_its_oxygens_on_Si": 0.43, "share_of_its_oxygens_on_Hf": 0.61}, "Sr": {"effective_coordination_number": 4.59, "oxygen_bond_angstrom": 2.5, "share_of_its_oxygens_on_Si": 0.67, "share_of_its_oxygens_on_Hf": 0.33}}, "Si_O_Si_bridges": 43, "oxygens_on_one_Si": 11, "O_O_bonds": 0}, "structure_from_the_learned_potentials": {"cell_angstrom": [10.5, 10.5, 29.0], "elements": "O O O O O Si Si O O O O O O O Si O O Si O O O Si Si Si Si O O Si O O O Si O Si O O O O O O O Si O O O Si O Si O O Si Si O O Si O Si O O Si Si O O O Si O Si O O Si O Si O O O O Hf Hf O Hf Hf O O O O O O O O Hf O O Hf Hf O Hf O Hf Hf O O O Hf O Hf Hf O Hf O Hf O O O O Hf O Hf Hf O Hf O Hf O Hf O O O O O O O O O O O O O O O Hf Hf Hf O O Lu O Sr O O O Lu O O Sr O Lu Lu O Lu O O O Lu", "tags": "0001000011000001111000010111010011111001001001101011111011010011100111102112122122111112222121222111112112221121221212221112111222121122212121121111111111111111111", "positions_angstrom": [[8.595, 2.858, 5.245], [7.49, 2.323, 7.555], [4.572, 2.184, 7.84], [1.405, 0.688, 14.587], [8.938, 7.068, 8.497], [7.246, 3.088, 6.146], [4.482, 1.883, 6.25], [7.182, 4.684, 6.429], [7.485, 3.403, 11.624], [5.35, 2.57, 10.414], [0.291, 10.341, 7.91], [3.583, 8.041, 5.793], [9.866, 8.601, 6.204], [5.073, 6.066, 6.358], [10.054, 2.414, 5.847], [2.186, 4.146, 12.075], [2.101, 9.497, 10.394], [4.077, 2.646, 9.35], [3.538, 4.237, 9.535], [5.875, 2.416, 5.566], [7.478, 7.368, 6.395], [3.532, 6.531, 6.397], [8.811, 2.454, 8.478], [3.345, 4.022, 13.214], [6.568, 6.095, 6.932], [8.731, 3.815, 9.288], [3.017, 1.373, 9.55], [5.846, 2.572, 12.043], [2.935, 6.519, 7.918], [6.611, 6.678, 12.964], [10.207, 0.818, 5.509], [3.209, 9.513, 6.381], [0.289, 3.098, 14.344], [8.523, 10.185, 11.627], [0.599, 6.244, 12.534], [5.56, 9.004, 12.354], [9.064, 1.184, 9.401], [2.65, 5.409, 5.584], [6.499, 6.269, 8.553], [8.268, 4.372, 14.45], [4.184, 0.282, 6.006], [2.167, 3.931, 6.125], [1.257, 5.57, 10.011], [8.343, 9.506, 8.022], [10.048, 2.59, 7.457], [7.681, 6.779, 9.54], [8.196, 8.837, 12.547], [9.527, 10.202, 8.92], [8.269, 5.823, 10.699], [0.786, 3.398, 5.421], [1.325, 9.621, 14.988], [1.549, 2.261, 14.865], [9.514, 9.516, 10.414], [4.714, 10.012, 10.028], [0.922, 5.037, 11.564], [2.064, 4.099, 7.759], [3.164, 10.188, 9.463], [2.987, 2.678, 14.137], [1.741, 9.798, 5.785], [8.568, 4.262, 10.8], [8.673, 8.107, 7.228], [3.147, 9.31, 7.983], [10.018, 4.048, 11.578], [10.308, 9.137, 14.796], [5.497, 10.33, 11.382], [3.262, 2.797, 5.72], [2.335, 5.307, 8.83], [6.971, 7.882, 10.482], [5.249, 2.799, 15.993], [6.833, 8.007, 12.114], [7.077, 0.192, 11.059], [0.245, 10.005, 6.32], [3.926, 2.828, 23.688], [5.116, 2.87, 20.056], [4.948, 1.043, 12.345], [1.485, 2.827, 23.749], [0.892, 9.842, 18.244], [2.634, 4.576, 23.323], [9.134, 8.076, 21.734], [6.976, 5.788, 14.687], [0.046, 6.326, 22.224], [9.175, 9.831, 23.684], [5.09, 6.338, 20.008], [2.553, 6.161, 19.929], [4.861, 3.755, 12.687], [4.658, 9.753, 20.017], [1.877, 2.663, 16.421], [9.174, 2.831, 23.687], [6.733, 2.828, 23.741], [2.633, 1.076, 23.322], [6.414, 1.079, 21.923], [7.723, 6.438, 19.645], [7.88, 4.578, 23.316], [3.706, 4.501, 19.681], [1.485, 9.825, 23.747], [0.048, 2.828, 22.218], [9.137, 1.085, 21.731], [1.153, 2.745, 18.434], [3.927, 1.179, 19.656], [10.278, 9.815, 20.079], [4.896, 4.62, 18.054], [7.144, 10.493, 16.143], [2.633, 8.075, 23.324], [2.361, 4.47, 18.098], [1.203, 6.207, 18.416], [5.296, 6.329, 22.214], [6.41, 4.579, 21.925], [7.881, 8.077, 23.316], [8.343, 6.97, 15.32], [8.972, 1.102, 19.646], [3.886, 1.079, 21.737], [10.228, 6.41, 19.942], [6.734, 6.329, 23.74], [3.927, 9.831, 23.694], [8.726, 8.214, 19.5], [3.885, 8.082, 21.737], [3.702, 7.916, 19.697], [7.883, 1.079, 23.314], [1.162, 1.077, 21.933], [0.049, 9.826, 22.218], [7.513, 4.793, 17.793], [8.871, 4.669, 19.424], [1.845, 9.432, 16.515], [5.296, 2.828, 22.215], [7.734, 10.036, 19.354], [2.256, 0.77, 18.635], [10.35, 2.826, 20.075], [1.16, 4.579, 21.937], [1.487, 6.326, 23.755], [3.929, 6.329, 23.691], [1.913, 8.272, 18.931], [6.734, 9.829, 23.742], [1.907, 6.548, 16.561], [6.772, 2.067, 13.428], [9.131, 4.584, 21.732], [3.883, 4.582, 21.734], [9.175, 6.328, 23.696], [7.897, 2.751, 19.342], [1.162, 8.073, 21.935], [5.857, 9.71, 17.523], [5.295, 9.829, 22.219], [6.212, 6.326, 18.135], [4.616, 7.922, 17.894], [6.412, 8.079, 21.925], [8.886, 2.658, 13.304], [2.336, 8.681, 14.145], [0.868, 8.62, 12.064], [9.872, 8.411, 17.817], [4.707, 9.694, 15.893], [5.26, 1.032, 18.151], [3.498, 7.838, 15.787], [2.585, 2.814, 19.899], [10.367, 4.561, 18.061], [0.004, 5.614, 14.871], [10.215, 1.113, 18.021], [3.674, 4.255, 16.214], [6.26, 2.972, 17.94], [9.345, 0.741, 12.463], [5.512, 1.049, 14.833], [3.301, 5.208, 14.313], [7.226, 8.105, 17.735], [5.446, 6.156, 16.024], [8.648, 8.873, 16.038]]}, "structure_after_r2SCAN": {"cell_angstrom": [10.5, 10.5, 29.0], "elements": "O O O O O Si Si O O O O O O O Si O O Si O O O Si Si Si Si O O Si O O O Si O Si O O O O O O O Si O O O Si O Si O O Si Si O O Si O Si O O Si Si O O O Si O Si O O Si O Si O O O O Hf Hf O Hf Hf O O O O O O O O Hf O O Hf Hf O Hf O Hf Hf O O O Hf O Hf Hf O Hf O Hf O O O O Hf O Hf Hf O Hf O Hf O Hf O O O O O O O O O O O O O O O Hf Hf Hf O O Lu O Sr O O O Lu O O Sr O Lu Lu O Lu O O O Lu", "tags": "0001000011000001111000010111010011111001001001101011111011010011100111102112122122111112222121222111112112221121221212221112111222121122212121121111111111111111111", "positions_angstrom": [[8.595, 2.858, 5.245], [7.49, 2.323, 7.555], [4.572, 2.184, 7.84], [1.668, 0.705, 14.332], [8.938, 7.068, 8.497], [7.246, 3.088, 6.146], [4.482, 1.883, 6.25], [7.182, 4.684, 6.429], [7.501, 3.423, 11.518], [5.374, 2.569, 10.341], [0.291, 10.341, 7.91], [3.583, 8.041, 5.793], [9.866, 8.601, 6.204], [5.073, 6.066, 6.358], [10.054, 2.414, 5.847], [2.232, 4.219, 11.978], [2.064, 9.544, 10.356], [4.066, 2.659, 9.327], [3.535, 4.251, 9.533], [5.875, 2.416, 5.566], [7.478, 7.368, 6.395], [3.532, 6.531, 6.397], [8.811, 2.454, 8.478], [3.436, 4.156, 13.06], [6.568, 6.095, 6.932], [8.744, 3.858, 9.221], [2.996, 1.402, 9.534], [5.895, 2.616, 11.938], [2.935, 6.519, 7.918], [6.562, 6.677, 12.847], [10.207, 0.818, 5.509], [3.209, 9.513, 6.381], [0.349, 3.059, 14.18], [8.508, 10.178, 11.605], [0.558, 6.213, 12.524], [5.536, 9.039, 12.316], [9.066, 1.188, 9.407], [2.65, 5.409, 5.584], [6.499, 6.269, 8.553], [8.318, 4.35, 14.35], [4.184, 0.282, 6.006], [2.167, 3.931, 6.125], [1.237, 5.616, 9.98], [8.343, 9.506, 8.022], [10.048, 2.59, 7.457], [7.678, 6.799, 9.526], [8.148, 8.853, 12.553], [9.527, 10.202, 8.92], [8.284, 5.86, 10.694], [0.786, 3.398, 5.421], [1.485, 9.648, 14.768], [1.647, 2.272, 14.667], [9.491, 9.498, 10.405], [4.695, 10.04, 9.997], [0.916, 5.051, 11.517], [2.064, 4.099, 7.759], [3.143, 10.216, 9.438], [3.066, 2.851, 14.026], [1.741, 9.798, 5.785], [8.586, 4.301, 10.728], [8.673, 8.107, 7.228], [3.147, 9.31, 7.983], [10.04, 4.042, 11.491], [10.439, 9.241, 14.592], [5.482, 10.365, 11.339], [3.262, 2.797, 5.72], [2.335, 5.307, 8.83], [6.972, 7.928, 10.436], [5.298, 2.84, 15.78], [6.796, 8.036, 12.056], [7.07, 0.201, 11.029], [0.245, 10.005, 6.32], [3.969, 2.858, 23.424], [5.179, 2.893, 19.788], [4.941, 1.091, 12.291], [1.527, 2.858, 23.484], [0.95, 9.855, 17.971], [2.676, 4.607, 23.059], [9.177, 8.107, 21.47], [7.04, 5.784, 14.529], [0.088, 6.356, 21.96], [9.217, 9.862, 23.42], [5.147, 6.37, 19.765], [2.619, 6.192, 19.679], [4.942, 3.841, 12.553], [4.722, 9.779, 19.767], [1.942, 2.642, 16.233], [9.217, 2.862, 23.422], [6.775, 2.859, 23.477], [2.676, 1.107, 23.058], [6.456, 1.11, 21.659], [7.783, 6.465, 19.4], [7.922, 4.609, 23.051], [3.757, 4.527, 19.427], [1.527, 9.856, 23.483], [0.09, 2.859, 21.954], [9.179, 1.115, 21.466], [1.217, 2.742, 18.214], [3.988, 1.193, 19.393], [10.321, 9.84, 19.816], [4.944, 4.659, 17.803], [7.212, 10.532, 15.923], [2.676, 8.106, 23.06], [2.394, 4.483, 17.875], [1.266, 6.244, 18.184], [5.338, 6.36, 21.95], [6.452, 4.61, 21.66], [7.923, 8.108, 23.052], [8.42, 6.985, 15.09], [9.027, 1.118, 19.374], [3.929, 1.11, 21.472], [10.281, 6.442, 19.686], [6.776, 6.36, 23.476], [3.969, 9.862, 23.43], [8.788, 8.242, 19.23], [3.928, 8.113, 21.473], [3.753, 7.949, 19.436], [7.926, 1.11, 23.05], [1.204, 1.108, 21.668], [0.092, 9.857, 21.953], [7.565, 4.828, 17.534], [8.928, 4.697, 19.145], [1.974, 9.467, 16.299], [5.338, 2.859, 21.951], [7.782, 10.067, 19.099], [2.292, 0.784, 18.434], [10.404, 2.861, 19.818], [1.202, 4.61, 21.673], [1.529, 6.357, 23.49], [3.972, 6.36, 23.426], [1.952, 8.311, 18.724], [6.777, 9.86, 23.478], [2.001, 6.566, 16.347], [6.813, 2.085, 13.302], [9.174, 4.615, 21.467], [3.925, 4.613, 21.47], [9.217, 6.358, 23.431], [7.969, 2.774, 19.07], [1.204, 8.103, 21.671], [5.927, 9.714, 17.275], [5.338, 9.86, 21.954], [6.267, 6.365, 17.912], [4.678, 7.943, 17.655], [6.454, 8.11, 21.661], [8.924, 2.662, 13.188], [2.439, 8.661, 13.92], [0.84, 8.561, 11.961], [9.933, 8.436, 17.538], [4.808, 9.639, 15.63], [5.293, 1.044, 17.87], [3.64, 7.741, 15.475], [2.653, 2.833, 19.664], [10.41, 4.611, 17.778], [0.008, 5.552, 14.83], [10.273, 1.13, 17.76], [3.696, 4.256, 15.999], [6.304, 2.999, 17.706], [9.35, 0.718, 12.436], [5.529, 1.05, 14.646], [3.438, 5.367, 14.138], [7.302, 8.132, 17.493], [5.533, 6.215, 15.829], [8.716, 8.92, 15.739]]}, "run_times": ["melt and quench of 2 cells with the learned potential PET-MAD, 64 runs (163 atoms): 2,035 to 5,457 s each on 4 vCPUs (AMD EPYC, Intel Xeon).", "r²SCAN relaxation, 127 runs (163 atoms): 138 to 1,285 s each on 16 vCPUs (AMD EPYC, Intel Xeon).", "HSE06 single point, 4 runs (163 atoms): 678 to 1,212 s each on 16 vCPUs (Intel Xeon)."]}